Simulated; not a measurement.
{"material": "amorphous Zn₄₀Sn₃₁Al₁₉Ga₁₀ oxide", "nominal_atomic_percent": {"Al": 7.74, "Ga": 4.07, "O": 59.27, "Sn": 12.63, "Zn": 16.29}, "how_its_cells_were_made": "The learned potential PET-MAD-S 1.6 cooled 6 melts of about 102 atoms (starting temperature 3100 to 3800 K) at 69 to 85 K/ps, with its pressure corrected to DFT's, to 45% of their starting temperature, and then to 300 K in a few ps. VASP, in r²SCAN+rVV10 without spin, then relaxed each glass's atoms and volume at 0 K. Springs kept the hot anions from pairing. So fast a quench leaves more disorder than a real glass has, and the composition may really crystallise or unmix.", "cell": "Number 6 of 6. One cell's values scatter about the glass's.", "atoms_in_the_cell": {"Al": 8, "Ga": 4, "O": 61, "Sn": 13, "Zn": 17}, "structure": {"method": "A learned potential's quench, last relaxed in r²SCAN+rVV10 by our DFT code.", "cubic_cell_side_angstrom": 10.661, "positions_angstrom": {"Al": [[4.07, 1.57, 1.03], [8.01, 5.07, 5.59], [5.78, 6.62, 10.41], [10.39, 10.5, 5.17], [2.15, 5.3, 0.79], [7.71, 7.75, 1.88], [2.05, 1.93, 9.11], [4.02, 7.24, 7.86]], "Ga": [[4.58, 0.21, 5.43], [9.57, 7.78, 4.35], [7.0, 4.05, 8.49], [9.01, 9.49, 7.64]], "O": [[0.76, 5.73, 7.02], [0.89, 7.2, 4.48], [7.43, 10.46, 7.01], [1.11, 0.88, 5.04], [10.44, 1.58, 2.75], [1.09, 1.26, 10.49], [4.19, 6.8, 4.24], [6.11, 2.91, 7.33], [7.81, 1.1, 3.37], [0.96, 6.62, 1.23], [10.19, 5.85, 9.43], [4.56, 7.29, 1.11], [3.21, 4.9, 2.12], [2.42, 4.2, 4.96], [8.08, 1.43, 0.79], [6.25, 5.68, 8.96], [7.77, 8.22, 8.23], [10.09, 9.56, 3.66], [6.48, 5.92, 5.62], [0.91, 4.08, 0.89], [2.76, 1.76, 2.21], [5.8, 5.12, 0.85], [10.51, 4.36, 3.4], [5.52, 2.28, 1.84], [3.06, 2.58, 7.6], [6.54, 6.98, 2.97], [1.59, 0.4, 8.2], [4.59, 0.05, 7.36], [9.42, 0.12, 8.86], [6.38, 0.17, 9.57], [9.2, 1.02, 5.58], [6.13, 1.35, 5.25], [1.09, 3.44, 8.78], [7.89, 8.45, 4.92], [4.93, 7.97, 9.29], [10.24, 9.11, 6.28], [2.69, 5.83, 9.87], [2.02, 8.87, 10.31], [7.62, 9.5, 1.97], [2.33, 9.13, 2.59], [4.55, 10.51, 1.07], [8.7, 2.79, 8.2], [3.91, 5.6, 7.27], [9.33, 6.06, 5.1], [3.01, 9.73, 5.25], [8.71, 4.56, 0.41], [7.6, 3.91, 2.79], [3.55, 1.71, 4.81], [10.25, 9.7, 0.88], [10.48, 8.4, 8.86], [7.36, 7.36, 0.22], [2.52, 8.04, 7.59], [7.95, 3.36, 5.22], [5.35, 8.02, 6.8], [6.55, 2.88, 9.83], [5.51, 9.64, 4.33], [0.11, 3.41, 6.05], [9.3, 7.13, 2.44], [8.31, 5.11, 7.38], [5.05, 4.14, 3.94], [3.64, 2.01, 10.04]], "Sn": [[1.98, 2.42, 5.96], [6.02, 9.47, 8.2], [5.97, 7.76, 4.79], [3.46, 8.9, 0.94], [10.07, 5.24, 1.64], [7.11, 3.49, 0.94], [0.47, 10.18, 9.75], [7.68, 1.82, 6.61], [6.46, 2.61, 3.73], [0.62, 5.25, 5.04], [10.17, 4.36, 8.06], [4.95, 5.77, 2.55], [9.15, 0.24, 2.08]], "Zn": [[2.68, 9.91, 7.19], [0.5, 8.4, 2.02], [6.52, 10.63, 0.83], [6.88, 6.67, 7.44], [8.83, 7.16, 9.61], [9.65, 2.62, 4.2], [2.6, 4.64, 8.28], [2.39, 0.31, 3.62], [3.26, 3.3, 3.33], [0.95, 2.27, 1.43], [7.37, 10.3, 4.5], [4.38, 5.05, 5.55], [2.65, 8.07, 4.34], [1.14, 7.07, 9.71], [8.12, 1.36, 9.54], [4.91, 1.86, 8.52], [0.7, 7.68, 7.1]]}}, "density": {"method": "The volume that VASP's r²SCAN+rVV10 gave after the learned potential's quench.", "known_error": "It was 4% from the measured density (root mean square) in 45 oxide glasses and dense films.", "g_per_cm3": 5.65}, "thermal_conductivity": {"method": "Calculated by the harmonic theory of Allen and Feldman, in r²SCAN+rVV10 without spin, by our plane-wave PAW DFT code. That relaxed the cell's atoms again at its volume, to 0.003 eV/Å, and found its force constants by perturbation theory, at 500 eV and Γ. They were interpolated to 4×4×4 wavevectors, with the long-ranged forces of the Born charges. A mode's diffusivity sums its couplings to the others by the heat flux, and we gave that sum's delta function a Gaussian's standard deviation of 1.1 meV, which is four spacings of the lower half of the modes. The modes have Bose–Einstein statistics, and the structure is frozen at every temperature. Anharmonicity, the long free paths of sound waves, any electrons' heat and a film's interfaces are left out.", "known_error": "It usually reads low, and it failed its check on films. For about 55 bulk oxide glasses at room temperature, it gave a median 0.8 of the measured value, and 0.65 to 1.1 for eight in ten. About a quarter of those were measured as diffusivities, which we multiplied by our own heat capacities. For 19 oxide and nitride films the median was 0.8 too, but that range was 0.5 to 1.6, and it predicted the changes between one laboratory's films no better than assuming none. In–Zn and In–Ga–Zn oxides read 0.45 to 0.75, and no oxide of Hf or Zr could be checked. Other temperatures are nearly unchecked, and the cold values can be much lower still, as Si₃N₄'s was at 100 K.", "at_300_k_w_per_m_k": 0.845, "along_x_y_and_z_at_300_k_w_per_m_k": [0.835, 0.876, 0.823], "by_temperature_w_per_m_k": {"100 K": 0.451, "150 K": 0.608, "200 K": 0.717, "250 K": 0.792, "300 K": 0.845, "400 K": 0.909, "500 K": 0.945, "600 K": 0.966}}, "dielectric_response": {"method": "Perturbation theory in r²SCAN+rVV10 by our DFT code, on a shifted 2×2×2 mesh, with the ions' part from the harmonic modes at Γ. One soft mode can dominate that part in a cell.", "known_error": "These weren't themselves checked against measurements. In 356 oxide cells both constants were a median 2% above those of a method in VASP, whose static constant erred by about 25% against measured oxides. That one was 1.6 to 1.8 times too high for five of nine films with much La or Zr, and only 0.4 to 0.6 of the four highest measured constants, those of Nb₂O₅, SrTa₂O₆, LaLuO₃ and a bismuth borate.", "electronic_dielectric_constant": 3.89, "static_dielectric_constant": 15.0, "mean_born_charges_e": {"Al": 2.84, "Ga": 3.05, "O": -2.03, "Sn": 3.96, "Zn": 2.19}}, "run_times": ["r²SCAN+rVV10 relaxation, perturbation theory with a field and Allen–Feldman sums in our DFT code (103 atoms): 622 s on 16 vCPUs (AMD EPYC)."]}